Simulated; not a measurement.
{"formula": "ZnSb2O6", "space_group": "P4_2/mnm", "property": "refractive index and optical absorption", "method": {"name": "r²SCAN by independent particles, moved to HSE06's gap, without excitons, local fields, phonons or spin–orbit coupling", "program": "dft", "known_error": "In our tests on 54 crystals with direct gaps over 1.2 eV, it missed the refractive index measured below the gap by 3% on average, while Abbe numbers were about a quarter too high, and absorption near the edge was often only half the measured."}, "notes": ["If p, d or f levels of Sb form a band edge, spin–orbit coupling mixes them, which can brighten a weak or forbidden transition, though not one that parity forbids, and can shrink the spread between polarisations.", "The onsets share the error of HSE06's gap. In our tests on 31 oxides and halides of Zn, Cd, Ga, In, Ge, Sn or Sb, HSE06's gap was nearly always narrower than the measured one, by 0.55 eV on average.", "The remaining notes are on the crystal's structure and ground state.", "The gap of an oxide of Zn, Cd, In or tetravalent Sn in r²SCAN is often half the real one."], "structure": {"cell": {"a": 4.682, "c": 9.294}, "sites": [["Zn", "2a", 0, 0, 0], ["Sb", "4e", 0, 0, 0.3322], ["O", "4f", 0.3111, 0.3111, 0], ["O", "8j", 0.3007, 0.3007, 0.3267]], "relaxed_in": "r²SCAN", "starting_structure": "a measured one from the Crystallography Open Database"}, "values": {"refractive_index_at_long_wavelengths": 1.97, "electronic_permittivity": 3.86, "refractive_index_at_589_nm": 2.01, "refractive_index_at_589_nm_by_polarisation": {"across c": 1.98, "along c": 2.06}, "birefringence_at_long_wavelengths": 0.08, "birefringence_at_589_nm": 0.075, "abbe_number": 29, "onset_of_direct_absorption_at_1_per_μm_eV": 3.55, "onset_above_band_gap_eV": 0.79, "onset_of_direct_absorption_at_10_per_μm_eV": 4.66, "direct_absorption_at_589_nm_per_μm": 0, "efficiency_of_an_ideal_solar_cell_0.5_μm_thick_by_direct_absorption_percent": 1.1}, "measured": ["The measured optical gap is 3.38 eV, the weak onset of a forbidden direct transition, at an unstated temperature, from a Tauc plot, on a single crystal, taken here to be of the form with space group P4_2/mnm (Jackson et al., ACS Energy Letters, 2022).", "A measured optical gap includes the effect of vibrations, which usually narrow it, by as much as 1 eV in the widest gaps. The exciton's binding lowers it too, and only some calculations include that. It can lie above a calculated one where the gap is indirect or forbidden, or where it is read from a Tauc plot, which depends on the kind of transition that is assumed."], "ground_state": {"method": "r²SCAN", "program": "dft", "energy_above_hull_meV_per_atom": 0, "magnetic_order": "none"}, "notes_on_the_results": {"notes": ["Every transition is moved up by 1.10 eV, which makes the least direct gap 2.77 eV, as in HSE06. That is also its band gap.", "The transition across r²SCAN's least direct gap, at Γ, is forbidden or nearly so: its Kane energy 2|p|²/m is under 0.01 eV. The first transition at that point whose mean Kane energy is 1 eV or more lies 0.78 eV higher.", "Direct absorption that is under 1 per μm, but can still matter in a thick piece, begins at the least direct gap of 2.77 eV.", "Some polarisation reaches 1 per μm at 3.54 eV, and at 4.00 eV all of them do, a spread of 0.46 eV. By axis, it is first reached at 3.54 eV across c and 4.00 eV along c.", "Up to 10 eV, the mean ε₂, smoothed, has a peak of 4.0 at 9.2 eV.", "Sunlight (AM1.5G) offers 3.4 mA/cm² above the band gap of 2.77 eV, of which a film 500 nm thick on a mirror, with no reflection at its front, absorbs 0.5. With only the radiative loss of a perfect absorber with that gap, a film's efficiency would be 1.1%."]}, "run_times": {"this_property": ["HSE06 single point with band energies (18 atoms, 75 k-points, bands at 3 k-points): 43 s on 16 vCPUs (AMD EPYC).", "r²SCAN single point with independent-particle optics, 2 runs (18 atoms, 72 k-points): 9 s (1 k-point for the optics, 25 empty bands) and 1.9 min (48 empty bands) on 4 vCPUs (AMD EPYC).", "Together these used 20 vCPU-minutes."]}}